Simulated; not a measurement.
{"formula": "SnSbF5", "space_group": "Pbcm", "property": "relaxed structure and formation energy", "method": {"name": "r²SCAN+rVV10", "program": "our DFT code", "known_error": "On layered crystals in our tests, it missed measured formation enthalpies by 0.08 eV per atom and volumes by 1.9% on average; but in 131 F-rich crystals, r²SCAN+rVV10, mostly without a U, made every volume smaller than the measured one, by 6% on average. Its competing phases and elements may have used one too. Put on one zero, their energies agreed within 0.13 meV per atom in nine of ten, but about one magnetic run in fifty ended in another state."}, "notes": ["A learned potential took the relaxation's first steps, and DFT finished it. No distortion of lower symmetry was looked for, except any that an order of spins or orbitals brings, so the crystal may be unstable against one.", "The values with spin–orbit coupling rest on a further run, with no atom moved. All the others leave it out. In our tests on six compounds, our DFT code and VASP differed by 0.01 eV per atom on average in the coupling's effect on the formation energy.", "The hull is built from a list of measured and predicted phases of these elements, in the same method. Most of those were relaxed by a learned potential and then loosely by DFT, which in a few left the potential's cell as it was.", "A label such as F1 counts that element's sites, in the structure's order.", "The gap of a halide in r²SCAN+rVV10 is typically 25 to 35% too narrow, by our tests."], "caution": "Some of these results are doubtful; see the notes after them.", "values": {"formation_energy_eV_per_atom": -2.488, "energy_above_hull_meV_per_atom": 0, "cohesive_energy_eV_per_atom": 4.02, "band_gap_eV": 4.52, "gap_is_direct": true, "least_direct_gap_eV": 4.52, "density_g_per_cm3": 5.02, "volume_Å3_per_atom": 15.85, "magnetic_order": "none", "formation_energy_with_spin_orbit_eV_per_atom": -2.476, "band_gap_with_spin_orbit_eV": 4.49, "least_direct_gap_with_spin_orbit_eV": 4.49, "dimensions_of_bonding": 2, "is_polar": false, "nearest_neighbours_Å": {"Sb–F": 1.95, "Sn–F": 2.15}, "neighbours": {"Sn": "4 F (2 at 2.15 and 2 at 2.33 Å) [SnF₄, all to one side, with angles of 77, 79, 80 and 147°]", "Sb": "5 F (1 at 1.95, 2 at 2.09 and 2 at 2.16 Å)", "F1": "1 Sb at 1.95 Å", "F2": "1 Sb at 2.09 Å and 1 Sn at 2.33 Å (Sb–F–Sn 140°)", "F3": "1 Sn at 2.15 Å and 1 Sb at 2.16 Å (Sn–F–Sb 152°)"}, "lowest_mixture_of_other_formulas": [{"formula": "Sn3F8", "space_group": "P2_1/c", "share_of_atoms": 0.524, "formation_energy_eV_per_atom": -2.616, "structure_is_from": "the Materials Project"}, {"formula": "SbF3", "space_group": "Ama2", "share_of_atoms": 0.444, "formation_energy_eV_per_atom": -2.51, "structure_is_from": "the Materials Project"}, {"formula": "Sb", "share_of_atoms": 0.032}], "energy_above_that_mixture_meV_per_atom": -2}, "structure": {"cell": {"a": 4.642, "b": 8.894, "c": 10.752}, "sites": [["Sn", "4c", 0.0116, 0.25, 0], ["Sb", "4d", 0.4537, 0.5211, 0.25], ["F", "4d", 0.1915, 0.693, 0.25], ["F", "8e", 0.1524, 0.0411, 0.615], ["F", "8e", 0.3649, 0.1672, 0.1094]], "relaxed_in": "r²SCAN+rVV10", "before_relaxation": {"source": "a guess, made by putting other elements into another crystal's structure, and relaxing or resizing it with learned potentials", "space_group": "Pbcm", "cell": {"a": 4.75, "b": 9.039, "c": 10.991}, "sites": [["Sn", "4c", 0.0288, 0.25, 0], ["Sb", "4d", 0.4521, 0.5198, 0.25], ["F", "4d", 0.2033, 0.6911, 0.25], ["F", "8e", 0.1606, 0.046, 0.6183], ["F", "8e", 0.3639, 0.1601, 0.1069]]}}, "notes_on_the_results": {"notes": ["Through its 4 F, Sn shares corners with 4 Sb. Through its 5 F, Sb shares corners with 4 Sn.", "The strongest bonds, judged by their lengths, form layers, and the shortest contact between those is Sn–F at 2.89 Å.", "The formation energy is relative to grey Sn, rhombohedral Sb and F₂ molecules.", "Learned potentials relaxed some other structures of this formula and put them higher, and DFT didn't calculate them, so one may still be lower. The nearest is in space group Cc, and is estimated to lie about 45 meV per atom higher.", "The relaxed crystal is itself among the listed phases, one built by analogy with a form of BaSbF₅.", "No moments survive from a start with parallel spins.", "The band gap is direct, at Γ."]}, "run_times": {"relaxation_and_ground_state": ["The learned potential PET-MAD, first guess at the structure, which DFT may not use (28 atoms): 16 s on 4 vCPUs (AMD EPYC).", "Our DFT code, r²SCAN+rVV10 single point (28 atoms, 24 k-points, spin-polarised): 12 s on 16 vCPUs (AMD EPYC).", "Our DFT code, r²SCAN+rVV10 single point (28 atoms, 16 k-points): 14 s on 4 vCPUs (AMD EPYC).", "Our DFT code, r²SCAN+rVV10 relaxation, 2 runs (28 atoms): 21 s (96 k-points, 2 steps) and 34 s (24 k-points, 9 steps) on 16 vCPUs (AMD EPYC).", "Our DFT code, r²SCAN+rVV10 single point with band energies (28 atoms, 24 k-points, bands at 62 k-points): 19 s on 16 vCPUs (AMD EPYC).", "Our DFT code, r²SCAN+rVV10 single point with band energies (28 atoms, 24 k-points, bands at 4 k-points): 17 s on 4 vCPUs (AMD EPYC).", "Our DFT code, r²SCAN+rVV10+SOC single point with band energies (28 atoms, 16 k-points, bands at 11 k-points): 26 s on 16 vCPUs (AMD EPYC).", "Together these used 33 vCPU-minutes."]}}